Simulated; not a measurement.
{"formula": "Y5Mg24", "space_group": "I-43m", "property": "magnetic moments under pressure", "method": {"name": "r²SCAN, from cells of slightly less and more volume with the shape and atoms relaxed, at 0 K", "program": "dft", "known_error": "In our tests of r²SCAN on three strongly magnetic metals, the net moment's fall with pressure was within 12% of the measured one in two of them, but three times too small in YFe₂, and in 29 crystals whose d ln m/d ln V was 1 or more, another meta-GGA found no magnetic order in half, and typically differed by a factor of two in the rest."}, "caution": "The crystal's structure or ground state is in some doubt; see the notes after the results.", "structure": {"cell": {"a": 11.255}, "sites": [["Y", "2a", 0, 0, 0], ["Y", "8c", 0.1876, 0.1876, 0.1876], ["Mg", "24g", 0.09, 0.09, 0.7189], ["Mg", "24g", 0.1438, 0.1438, 0.4683]], "relaxed_in": "r²SCAN", "starting_structure": "a calculated one from the Materials Project"}, "values": {"log_moment_slope_with_log_volume": null, "hydrostatic_bulk_modulus_GPa": 41.2}, "ground_state": {"method": "r²SCAN", "program": "dft", "energy_above_hull_meV_per_atom": 10, "magnetic_order": "ferromagnetic", "kind_of_order_is_decided_in_this_method": false}, "notes_on_the_results": {"notes": ["With 2% less and more volume (steps of 0.02 in ln V), and the shape and atoms relaxed, in the same magnetic order, the pressure changes by +0.86 and −0.79 GPa, which is a bulk modulus of 41.2 GPa.", "The moments are too weak for a slope, at 0.023 μB per atom. From the squeezed cell to the stretched one, the integral of the spin density's size is 0.018, 0.023 and 0.028 μB per atom.", "The remaining notes are on the crystal's structure and ground state.", "The magnetic order is undecided, since the lowest states are too close to rank with confidence. DFT often gives a metal weak moments that the real one lacks, so this one's may not be real."]}, "run_times": {"this_property": ["r²SCAN relaxation in a fixed cell, 3 runs (29 atoms, 5×5×5 k-mesh, spin-polarised, 3 steps): 2.0 to 2.3 min each on 16 vCPUs (AMD EPYC), summing to 6.4 min."]}}